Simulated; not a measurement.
{"formula": "K2CaPaS4", "space_group": "P2/m", "property": "magnetic ground state among collinear orders", "method": {"name": "r²SCAN+rVV10", "program": "dft", "known_error": "On compounds of Ce, Yb and the actinides in our tests, it told rightly whether a magnet has a net moment or is an antiferromagnet in 29 of 41, and gave moments to 30 of 43 that have no magnetic order. Its competing phases and elements may have used any of our builds. Put on one zero, their energies agreed within 0.13 meV per atom in nine of ten, but about one magnetic run in fifty ended in another state."}, "notes": ["The moments are spins alone, and a site's is that within a sphere whose radius is about 0.4 of its atom's shortest bond.", "The values with spin–orbit coupling rest on a further run, with no atom moved and the spins started along c. All the others leave it out.", "Few compounds of Pa have been made, so a missing competing phase is likelier than usual.", "A partly filled 5f shell has several states in r²SCAN, and a calculation can end in one that is up to 0.1 eV per atom above the lowest, with another gap and another ranking of the magnetic orders.", "The moments on protactinium are the spins alone, without the orbital moment, which opposes the spin and is usually as large or larger. The real moments on protactinium, and their order, may be quite different, or they may vanish.", "The fillings of the 5f orbitals in these states weren't compared, so some of the difference between them may not be a coupling of the spins.", "r²SCAN puts the filled 5f levels of protactinium too high and the empty ones too low, so the real gap may be much wider than r²SCAN's.", "With spin–orbit coupling a gap in r²SCAN+rVV10 is usually too narrow, so it needn't be nearer the real one than the gap without."], "caution": "Some of these results are doubtful; see the notes after them.", "values": {"magnetic_order": "antiferromagnetic", "kind_of_order_is_decided_in_this_method": true, "net_moment_μB_per_formula_unit": 0.0, "site_moments_μB": {"Pa": [0.92, -0.92]}, "with_spin_orbit": {"sizes_of_spin_moments_μB": {"Pa": 0.84}}, "without_it_on_the_same_k_points": {"sizes_of_spin_moments_μB": {"Pa": 0.92}}, "list_of_orders": [{"order": "the ground state's order (spins opposed in all of the Pa–Pa pairs at 4.07 Å, none at 7.09 Å and none at 7.64 Å)", "energy_meV_per_magnetic_atom": -89}, {"order": "spins opposed in all of the Pa–Pa pairs at 4.07 Å, none at 7.09 Å and half at 7.64 Å", "energy_meV_per_magnetic_atom": -89}, {"order": "spins opposed in all of the Pa–Pa pairs at 4.07 Å, none at 7.09 Å and all at 7.64 Å", "energy_meV_per_magnetic_atom": -89}, {"order": "spins opposed in all of the Pa–Pa pairs at 4.07 Å, half at 7.09 Å and none at 7.64 Å", "energy_meV_per_magnetic_atom": -89}, {"order": "parallel spins", "energy_meV_per_magnetic_atom": 0}]}, "structure": {"cell": {"a": 7.083, "b": 4.141, "c": 7.622, "beta": 108.1}, "sites": [["K", "1a", 0, 0, 0], ["K", "1e", 0.5, 0.5, 0], ["Ca", "1f", 0, 0.5, 0.5], ["Pa", "1g", 0.5, 0, 0.5], ["S", "2m", 0.2485, 0, 0.7051], ["S", "2n", 0.2735, 0.5, 0.2932]], "relaxed_in": "r²SCAN+rVV10", "starting_structure": "a calculated one from the Alexandria database"}, "ground_state": {"method": "r²SCAN+rVV10", "program": "dft", "energy_above_hull_meV_per_atom": 4}, "notes_on_the_results": {"notes": ["By their coarse meshes of k-points, the list's energies can be several meV off.", "Spins are opposed in all of the Pa–Pa pairs at 4.14 Å. The spins form alternating (010) layers, 4.1 Å apart.", "This is the lowest state found from 12 collinear starts. The list's distances and energies, per Pa, are from rougher runs with fewer k-points, on the structure relaxed from parallel spins. With the two compared states relaxed and with the full k-points, this state lies 108 meV per Pa below parallel spins. The list leaves out further states, from −89 up. In the list, the state at 0 is a metal."]}}